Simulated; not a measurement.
{"formula": "Fr2LiScF6", "space_group": "Fm-3m", "property": "relaxed structure and formation energy", "method": {"name": "r²SCAN", "program": "dft", "known_error": "On oxides and halides in our tests, it missed measured formation enthalpies by 0.07 eV per atom and volumes by 1% on average."}, "notes": ["A learned potential took the relaxation's first steps, and DFT finished it. No distortion of lower symmetry was looked for, except any that an order of spins or orbitals brings, so the crystal may be unstable against one.", "The values with spin–orbit coupling rest on a further run, with no atom moved. All the others leave it out.", "The hull is built from a list of measured and predicted phases of these elements, in the same method. Most of those were relaxed by a learned potential and then loosely by DFT, which in a few left the potential's cell as it was.", "Our list of phases has no other structure of this formula, so none was compared.", "Nearly all the compounds of Fr from which the hull is built are copies of like elements' compounds, so a missing competing phase is likelier than usual.", "Francium has no stable isotope, so this crystal is radioactive.", "The gap of a halide in r²SCAN is typically 25 to 35% too narrow, by our tests.", "With spin–orbit coupling a gap in r²SCAN is usually too narrow, so it needn't be nearer the real one than the gap without."], "values": {"formation_energy_eV_per_atom": -3.496, "energy_above_hull_meV_per_atom": 50, "band_gap_eV": 7.18, "gap_is_direct": true, "least_direct_gap_eV": 7.18, "density_g_per_cm3": 5.93, "volume_Å3_per_atom": 17.14, "magnetic_order": "none", "formation_energy_with_spin_orbit_eV_per_atom": -3.496, "band_gap_with_spin_orbit_eV": 6.64, "least_direct_gap_with_spin_orbit_eV": 6.64, "dimensions_of_bonding": 3, "is_polar": false, "nearest_neighbours_Å": {"Sc–F": 2.05, "Li–F": 2.36, "Fr–F": 3.12}, "neighbours": {"Fr": "12 F at 3.12 Å [FrF₁₂ cuboctahedron]", "Li": "6 F at 2.36 Å [LiF₆ octahedron]", "Sc": "6 F at 2.05 Å [ScF₆ octahedron]", "F": "1 Sc at 2.05 Å, 1 Li at 2.36 Å and 4 Fr at 3.12 Å"}, "shortest_distances_of_other_pairs_Å": {"Fr–Li": 3.82, "Fr–Sc": 3.82}, "lowest_mixture_of_other_formulas": [{"formula": "Fr2ScF5", "space_group": "P4/mmm", "share_of_atoms": 0.8, "formation_energy_eV_per_atom": -3.639, "structure_is_by_analogy": true}, {"formula": "LiF", "space_group": "Fm-3m", "share_of_atoms": 0.2, "formation_energy_eV_per_atom": -3.171, "structure_is_from": "the Materials Project"}], "energy_above_that_mixture_meV_per_atom": 50}, "structure": {"cell": {"a": 8.818}, "sites": [["Fr", "8c", 0.25, 0.25, 0.25], ["Li", "4a", 0, 0, 0], ["Sc", "4b", 0.5, 0.5, 0.5], ["F", "24e", 0.2677, 0, 0]], "relaxed_in": "r²SCAN", "before_relaxation": {"source": "a guess, made by putting other elements into another crystal's structure, with its cell estimated from like compounds, by learned potentials and a fit to DFT's volumes", "space_group": "Fm-3m", "cell": {"a": 8.764}, "sites": [["Fr", "8c", 0.25, 0.25, 0.25], ["Li", "4a", 0, 0, 0], ["Sc", "4b", 0.5, 0.5, 0.5], ["F", "24e", 0.2638, 0, 0]]}}, "notes_on_the_results": {"notes": ["Through its 6 F, Li shares corners with 6 Sc. Through its 6 F, Sc shares corners with 6 Li. That count leaves out Fr.", "The formation energy is relative to bcc Fr (a calculated form, as the solid has never been made), bcc Li, hcp Sc (ferromagnetic in r²SCAN, unlike the real metal; the moments lower that metal by about 40 meV per Sc atom) and F₂ molecules.", "The relaxed crystal is itself among the listed phases, one built by analogy with a form of Cs₂LiScF₆.", "No moments survive from a start with parallel spins.", "The band gap is direct, at Γ. The valence bands are as high at a point near k = (0.29, 0.29, 0), to within 0.01 eV. Here k is in the reciprocal axes of the conventional cell."]}, "run_times": {"relaxation_and_ground_state": ["The learned potential PET-MAD, first guess at the structure, which DFT may not use (10 atoms): 13 s on 4 vCPUs (AMD EPYC).", "r²SCAN single point, 3 runs (10 atoms): from 7 s (4×4×4 k-mesh) to 19 s (4×4×4 k-mesh, spin-polarised) on 4 vCPUs (Intel Xeon), summing to 34 s.", "r²SCAN relaxation (10 atoms, 4×4×4 k-mesh, 4 steps): 19 s on 4 vCPUs (Intel Xeon).", "r²SCAN single point with band energies, 2 runs (10 atoms, 4×4×4 k-mesh): 9 s (bands at 9 k-points) and 10 s (bands at 33 k-points) on 4 vCPUs (Intel Xeon).", "r²SCAN+SOC single point with band energies (10 atoms, 4×4×4 k-mesh, bands at 9 k-points): 48 s on 4 vCPUs (Intel Xeon).", "r²SCAN+SOC single point with band energies (10 atoms, 4×4×4 k-mesh, with a search for the band edges over many further k-points): 25 s on 16 vCPUs (Intel Xeon).", "Together these used 16 vCPU-minutes."]}}